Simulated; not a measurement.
{"formula": "KNdS2", "space_group": "R-3m", "property": "point defect", "of": {"defect": "Nd on K's site"}, "method": {"name": "r²SCAN+rVV10 supercell at one k-point, searched from several starting structures in PBEsol, corrected for its size, and set against HSE06's band edges, with the 4f electrons of Nd held in the core, as many as Nd³⁺ has", "program": "VASP 6.6.1, with our DFT code for the band edges and the permittivity, and pydefect 0.10.1 for the correction", "known_error": "This sort of defect wasn't checked systematically, but donors' levels deeper than 0.1 eV were 0.4 eV from measured ones on average, and anion vacancies' 0.6 eV; any level at which the 4f shell of Nd gains or loses an electron is missing, and so is any charge that needs one; formation energies were 0.5 eV off for Schottky and Frenkel pairs, nearly all in halides, and a like calculation of neutral oxygen vacancies was 0.8 eV off."}, "notes": ["Charges from +2 to 0 were calculated, in a supercell of 48 atoms whose images lie 11.3 Å apart. There, at one mean-value k-point, away from Γ, VASP relaxed nine defect structures with PBEsol, and then, with r²SCAN+rVV10, the best at each charge that the defect held. A relaxation stops, often at its first step in the second functional, once it is predicted to gain under 4 meV more in the first or 8 meV in the second, and that gain is counted. One that runs out of steps may have up to 50 meV left. The size correction (after Kumagai and Oba) uses a static permittivity of 7.2 to 14.5 by axis.", "The remaining notes are on the crystal's structure and ground state.", "Nd is calculated as trivalent, with its 4f electrons held in the core, so their moment and levels are left out. Its PAW file is pslibrary's, regenerated with an added f projector that was set by agreement with VASP.", "The gap in r²SCAN+rVV10 is usually too narrow, but the 4f levels that are left out, above all Pr's and Tb's, can really lie inside a wide gap, and make the real one narrower still."], "caution": "Some of these results are doubtful; see the notes after them.", "structure": {"cell": {"a": 4.17, "c": 21.857}, "sites": [["K", "3a", 0, 0, 0], ["Nd", "3b", 0, 0, 0.5], ["S", "6c", 0, 0, 0.237]], "relaxed_in": "r²SCAN+rVV10", "starting_structure": "a measured one from the Crystallography Open Database"}, "values": {"host_band_gap_eV": 3.13, "stable_charges": [2, 1, 0], "further_charges_may_be_stable": true, "transition_levels": [{"charges": "+2/+1", "above_valence_band_eV": 2.9, "below_conduction_band_eV": 0.23, "kind": "shallow donor"}, {"charges": "+1/0", "above_valence_band_eV": 3.07, "below_conduction_band_eV": 0.06, "kind": "shallow donor"}], "formation_energy_with_fermi_level_at_valence_band_top_eV": {"+2": -4.54, "+1": -1.64, "0": 1.43}, "formation_energy_with_fermi_level_in_mid_gap_eV": -1.42, "growth_for_these_energies": {"favours_the_defect": "most", "chemical_potentials_from_elements_at_0_K_eV": {"Nd": -0.79, "K": 0.0}, "in_equilibrium_with": ["solid NdS from the Materials Project"]}, "opposite_growth": {"chemical_potentials_from_elements_at_0_K_eV": {"Nd": -5.71, "K": -1.58}, "in_equilibrium_with": ["solid K₂S₂ from the Materials Project"], "adds_to_formation_energy_eV": 3.34}}, "ground_state": {"method": "r²SCAN+rVV10", "program": "our DFT code", "energy_above_hull_meV_per_atom": 0, "magnetic_order_without_4f_moments": "none"}, "notes_on_the_results": {"notes": ["Aligned by the mean electrostatic potential, HSE06's valence-band top lies 0.37 eV below r²SCAN+rVV10's, and its conduction-band bottom 0.21 eV above r²SCAN+rVV10's, whose gap is 2.55 eV with the supercell's settings. The 4f electrons of Nd are held in the core, so any band edge, level or trapping that they would bring is left out. Unless it is said below, a deep level stays put while those edges move, so its depth changes by that edge's shift.", "The level (+2/+1) is shallow: no deeper state of its electron was found by a search that began in PBEsol, and a hydrogen-like model with a calculated band mass of 0.55 free-electron masses binds it by roughly 0.23 eV. The level (+1/0) is shallow: no deeper state of its electron was found by a search that began in PBEsol, and a hydrogen-like model with a calculated band mass of 0.55 free-electron masses binds it by roughly 0.057 eV.", "At a charge of +2, it has 6 S at 2.95 Å, where K had 6 S at 3.20 Å.", "No run was made at a negative charge, since the search stops where PBEsol shows no level of the defect's own for more electrons, so such a state isn't ruled out.", "With the Fermi level less than 2.27 eV above the valence-band top its energy is below zero, so it would form until it had pushed the Fermi level back.", "Only the nearest neighbours are listed, so longer bonds may be left out. HSE06 often makes so wide a gap too narrow, by a few tenths of an eV or, in the widest, by over 2 eV, so levels may lie further from one edge or both than is given, and one just inside the true gap may be missed. The edges' error also passes into the formation energies of charged states, and of those with a shallow or localised carrier.", "The remaining notes are on the crystal's structure and ground state.", "Learned potentials relaxed some other structures of this formula and put them higher, and DFT didn't calculate them, so one may still be lower."]}, "run_times": {"this_property": ["Our DFT code, r²SCAN single point, 2 runs (4 atoms): 9 s (108 k-points) and 13 s (392 k-points) on 4 vCPUs (Intel Xeon).", "Our DFT code, r²SCAN single point with band energies, 3 runs (4 atoms): from 6 s (108 k-points, bands at 8 k-points) to 12 s (196 k-points, bands at 4 k-points) on 4 vCPUs (Intel Xeon), summing to 28 s.", "Our DFT code, HSE06 single point (4 atoms, 108 k-points): 22 s on 16 vCPUs (Intel Xeon).", "Our DFT code, r²SCAN DFPT Γ-point phonons, permittivity and Born charges with their ground state (4 atoms, 108 k-points, 144-point k-mesh for the field's response in a reduced basis, 400-point k-mesh for the sum of the electric susceptibility): 4.4 min on 4 vCPUs (Intel Xeon).", "pydefect, finite-size charge corrections, 6 runs: 2 to 4 s each on 4 vCPUs (Intel Xeon), summing to 19 s.", "Its runs, timed or not, include those on the perfect crystal, and any on an element, but not those behind its hull of competing phases."]}}